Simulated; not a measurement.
{"material": "amorphous SiO₂/largely crystalline HfO₂ with an oxide layer of 50% Ca and 50% Mg, at 10.9×10¹⁴ cations/cm²", "family": "thinner and thicker dipole layers between amorphous silica and largely crystalline hafnia", "design": {"dopant": "Ca", "codopant": "Mg", "share": 50, "cations": 12}, "added_cations_1e14_per_cm2": {"Ca": 5.44, "Mg": 5.44}, "method": "Learned potentials made this structure. NEP89 quenched the two films, and PET-MAD relaxed them, and then, with every mass set to 25 u, melted the middle of the stack at 5000 K, held it at 3200 K for 4.5 ps, cooled it to 1400 K in 9 ps and then to 100 K, and relaxed it. r²SCAN at 500 eV (PAW, Γ point, dipole correction) then relaxed it for up to 12 steps, towards 0.12 eV/Å. Atoms tagged 0 stayed where the potentials put them, and those tagged 2 moved as one body. The undoped stacks' and crystalline oxides' values were calculated beforehand in the DFT code, with the same PAW files. A threshold shift is the vacuum step of a blank, which is the same stack with a layer of HfO₂, less this stack's. The blank's layer has as many cations as this one. What HSE06 adds to the blank is taken from a blank with eight. No cell was tested for whether bonds still join the silica to the hafnia.", "check_against_measurements": "At this dose the method failed its check. With La, Al and Y, mean shifts from the blank were 0.37 V off, where predicting no shift gives 0.29, though the three came out in the measured order. From the stack with no layer, which wasn't the check's zero, they were 0.20 V off. The measured values were interpolated or scaled from other doses, and the other elements and quantities are unchecked at this one. No measured shift was compared for Ca. Measured with Mg alone, in other stacks: −0.2 V (Ritzenthaler et al., ICICDT 2015) and −0.5 V (Sato et al., VLSI Symposium 2008), both at unknown doses.", "limits": "There is no silicon channel, gate metal or fixed charge, and the layer was put at the interface by hand. The potentials have no explicit long-range electrostatics. PET-MAD's energies favour large dipoles more than r²SCAN's do, so it probably exaggerates differences between layers. The slab's free faces can set its gap. The melt's height is fixed by an assumed volume for each oxide, which the added thickness mostly repeats.", "note": "This is one small glass. Its step scatters from glass to glass by 0.6 to 1.2 V, depending on the layer, so only the mean of many is a prediction. A state's shares are as the DFT code divides it among the atoms, and another division would give other shares.", "zero_of_the_shifts": "The blank only adds HfO₂ to HfO₂, which should shift nothing, yet its vacuum step lies 0.41 ± 0.05 V from that of the stack with no layer, for an unknown cause. So the zero of these shifts is unsure by about that much, and those from the blank were mostly more negative than the measured ones.", "threshold_shift_of_all_cells_V": {"mean": -1.0, "standard_error": 0.08, "cells": 127, "mean_from_the_stack_with_no_layer": -0.579}, "r2SCAN": {"vacuum_step_hafnia_less_silica_eV": -0.631, "slab_gap_eV": 3.866, "highest_filled_state_shares": {"O": 0.94, "Si": 0.0, "Hf": 0.01, "Ca": 0.04, "Mg": 0.01}, "lowest_empty_state_shares": {"O": 0.59, "Si": 0.08, "Hf": 0.17, "Ca": 0.11, "Mg": 0.05}, "threshold_shift_V": -1.112, "largest_force_left_eV_per_angstrom": 0.082, "dopants": {"Ca": {"effective_coordination_number": 4.44, "oxygen_bond_angstrom": 2.326, "share_of_its_oxygens_on_Si": 0.54, "share_of_its_oxygens_on_Hf": 0.54}, "Mg": {"effective_coordination_number": 4.25, "oxygen_bond_angstrom": 1.983, "share_of_its_oxygens_on_Si": 0.71, "share_of_its_oxygens_on_Hf": 0.29}}, "Si_O_Si_bridges": 38, "oxygens_on_one_Si": 20, "O_O_bonds": 0}, "structure_from_the_learned_potentials": {"cell_angstrom": [10.5, 10.5, 29.0], "elements": "O O O O Si O O Si Si Si O O Si O O O O Si Si O O O O O Si Si O Si O O O O O Si Si Si O Si Si Si Si O O O O O O Si O O O O O O O O O O Si Si Si O O Si O O Si O O O Si O O O O O Hf O O Hf O O O O Hf O O O O O O O Hf O Hf O Hf O O Hf O O Hf Hf Hf Hf O Hf Hf O O Hf O O Hf O O O O O O Hf Hf O Hf O O O O O Hf Hf Hf O O Hf O Hf O O Hf O O O O O O Ca O O Mg Mg O Ca O Ca Mg Mg Ca Mg O O Ca O Mg O Ca O", "tags": "101101000001100010010001011001010111111110001101100101011110111010010001211112222122122111112211122211121112211212122121211121121212222212211222111111111111111111111111", "positions_angstrom": [[3.121, 7.78, 9.194], [8.428, 9.501, 7.29], [1.242, 2.534, 9.422], [3.796, 6.277, 12.304], [6.46, 1.243, 5.813], [7.657, 6.286, 11.339], [7.334, 5.438, 5.53], [0.918, 10.482, 6.327], [5.293, 10.36, 8.058], [8.407, 6.592, 5.988], [3.147, 2.494, 5.896], [6.893, 5.478, 13.804], [7.084, 7.838, 11.134], [2.041, 4.934, 5.866], [6.105, 4.55, 7.78], [6.341, 0.931, 7.406], [5.132, 0.025, 9.672], [0.314, 2.493, 8.14], [7.405, 8.448, 7.985], [1.674, 10.07, 10.296], [0.814, 1.424, 7.05], [8.409, 8.034, 5.158], [5.873, 8.886, 7.597], [4.613, 5.275, 9.915], [0.693, 5.272, 6.734], [5.829, 1.428, 10.267], [7.388, 1.155, 10.121], [3.574, 0.929, 5.941], [9.287, 2.164, 8.533], [5.137, 1.628, 11.737], [3.861, 0.274, 7.417], [5.26, 2.685, 9.444], [2.281, 0.068, 5.429], [0.582, 9.47, 9.175], [3.455, 5.405, 11.045], [7.376, 4.973, 12.351], [1.469, 0.668, 12.817], [1.803, 6.924, 9.216], [9.024, 1.209, 9.841], [6.703, 2.155, 16.593], [1.761, 9.776, 11.937], [7.872, 6.982, 7.481], [10.147, 10.115, 5.379], [5.003, 0.852, 5.143], [5.536, 8.077, 11.365], [0.496, 7.885, 9.666], [0.218, 3.897, 7.399], [7.367, 9.593, 13.621], [3.33, 9.44, 12.199], [9.927, 5.966, 5.963], [1.153, 6.205, 7.962], [6.11, 4.049, 11.793], [7.592, 0.254, 5.153], [3.395, 3.802, 11.67], [3.555, 4.084, 7.907], [9.629, 1.687, 11.23], [1.962, 5.741, 10.402], [7.613, 0.611, 13.319], [0.901, 1.039, 14.342], [6.264, 4.364, 6.148], [4.844, 3.172, 12.256], [9.701, 10.248, 9.48], [8.688, 4.078, 12.376], [4.898, 4.13, 8.82], [0.779, 8.634, 12.457], [6.743, 2.852, 5.698], [3.355, 4.049, 6.281], [10.374, 2.262, 14.048], [0.94, 9.397, 7.531], [4.732, 4.597, 5.593], [8.635, 9.6, 5.68], [7.511, 8.358, 9.632], [4.6, 9.618, 22.041], [0.637, 1.761, 19.456], [9.479, 5.01, 15.972], [5.83, 10.067, 19.251], [6.272, 9.233, 16.398], [7.368, 0.871, 23.801], [2.07, 9.616, 21.835], [0.828, 2.618, 23.423], [7.368, 7.874, 23.813], [7.513, 2.862, 15.348], [7.368, 4.367, 23.807], [4.925, 4.372, 23.85], [3.665, 4.08, 17.028], [4.925, 7.866, 23.852], [4.604, 2.62, 22.036], [6.06, 7.278, 16.195], [0.735, 5.234, 18.624], [10.266, 10.179, 17.933], [3.043, 4.377, 20.138], [10.163, 2.433, 17.222], [6.073, 2.619, 23.43], [9.847, 9.617, 22.044], [3.973, 7.083, 16.46], [2.699, 2.45, 17.796], [9.221, 2.512, 19.042], [4.926, 0.87, 23.852], [7.319, 6.127, 21.852], [6.072, 9.618, 23.433], [4.412, 5.248, 15.519], [3.48, 7.94, 20.097], [0.554, 5.932, 16.668], [0.823, 6.119, 23.426], [2.42, 2.505, 19.792], [3.912, 9.637, 19.143], [2.159, 7.176, 17.492], [3.485, 7.868, 22.321], [6.068, 6.119, 23.433], [2.207, 1.383, 15.271], [0.922, 5.848, 13.271], [8.732, 7.87, 22.334], [0.111, 7.6, 15.479], [7.318, 9.62, 21.848], [9.674, 6.325, 19.523], [4.602, 6.12, 22.033], [10.18, 4.372, 23.854], [1.955, 4.606, 16.066], [2.122, 7.872, 23.799], [9.019, 4.335, 19.947], [9.848, 6.122, 22.04], [2.388, 6.29, 19.438], [7.65, 9.699, 19.662], [3.508, 0.901, 20.221], [3.488, 4.37, 22.318], [6.014, 0.756, 16.081], [0.735, 7.427, 19.967], [2.075, 2.621, 21.835], [8.732, 0.798, 20.15], [2.122, 4.365, 23.792], [1.176, 1.046, 17.213], [3.49, 0.869, 22.318], [8.736, 4.37, 22.333], [10.181, 0.87, 23.853], [9.851, 2.622, 22.04], [0.827, 9.616, 23.425], [8.572, 7.976, 20.183], [8.738, 0.87, 22.33], [2.121, 0.866, 23.789], [7.817, 9.262, 17.639], [9.626, 8.991, 16.549], [2.072, 6.125, 21.839], [10.179, 7.867, 23.857], [7.324, 2.624, 21.846], [0.208, 10.468, 15.378], [3.204, 7.613, 14.691], [2.258, 10.242, 18.261], [8.065, 6.533, 15.357], [7.566, 2.083, 17.951], [5.78, 9.301, 14.102], [4.053, 8.9, 10.421], [8.697, 2.13, 12.876], [9.467, 7.139, 17.678], [0.639, 9.686, 19.961], [5.434, 3.172, 16.729], [4.43, 0.774, 14.302], [5.942, 4.156, 14.94], [4.445, 7.969, 13.123], [0.968, 2.84, 11.47], [1.354, 7.605, 14.009], [4.001, 5.662, 18.106], [4.649, 3.038, 13.833], [2.778, 4.97, 13.971], [8.081, 9.021, 15.046], [9.446, 3.186, 15.575], [7.863, 8.599, 12.383], [10.282, 6.646, 11.676], [4.431, 8.997, 17.214]]}, "structure_after_r2SCAN": {"cell_angstrom": [10.5, 10.5, 29.0], "elements": "O O O O Si O O Si Si Si O O Si O O O O Si Si O O O O O Si Si O Si O O O O O Si Si Si O Si Si Si Si O O O O O O Si O O O O O O O O O O Si Si Si O O Si O O Si O O O Si O O O O O Hf O O Hf O O O O Hf O O O O O O O Hf O Hf O Hf O O Hf O O Hf Hf Hf Hf O Hf Hf O O Hf O O Hf O O O O O O Hf Hf O Hf O O O O O Hf Hf Hf O O Hf O Hf O O Hf O O O O O O Ca O O Mg Mg O Ca O Ca Mg Mg Ca Mg O O Ca O Mg O Ca O", "tags": "101101000001100010010001011001010111111110001101100101011110111010010001211112222122122111112211122211121112211212122121211121121212222212211222111111111111111111111111", "positions_angstrom": [[3.14, 7.773, 9.172], [8.428, 9.501, 7.29], [1.206, 2.572, 9.446], [3.857, 6.445, 12.199], [6.46, 1.243, 5.813], [7.733, 6.404, 11.27], [7.334, 5.438, 5.53], [0.918, 10.482, 6.327], [5.293, 10.36, 8.058], [8.407, 6.592, 5.988], [3.147, 2.494, 5.896], [7.106, 5.653, 13.752], [7.153, 7.956, 11.119], [2.041, 4.934, 5.866], [6.105, 4.55, 7.78], [6.341, 0.931, 7.406], [5.124, 0.055, 9.667], [0.314, 2.493, 8.14], [7.405, 8.448, 7.985], [1.75, 10.108, 10.208], [0.814, 1.424, 7.05], [8.409, 8.034, 5.158], [5.873, 8.886, 7.597], [4.656, 5.314, 9.879], [0.693, 5.272, 6.734], [5.846, 1.441, 10.268], [7.394, 1.136, 10.092], [3.574, 0.929, 5.941], [9.287, 2.164, 8.533], [5.206, 1.716, 11.749], [3.861, 0.274, 7.417], [5.268, 2.698, 9.448], [2.281, 0.068, 5.429], [0.607, 9.494, 9.171], [3.507, 5.486, 11.009], [7.518, 5.105, 12.292], [1.554, 0.841, 12.67], [1.812, 6.933, 9.205], [9.035, 1.232, 9.86], [6.958, 2.375, 16.461], [1.825, 9.919, 11.859], [7.872, 6.982, 7.481], [10.147, 10.115, 5.379], [5.003, 0.852, 5.143], [5.608, 8.195, 11.33], [0.523, 7.908, 9.666], [0.218, 3.897, 7.399], [7.422, 9.702, 13.617], [3.377, 9.536, 12.147], [9.927, 5.966, 5.963], [1.153, 6.205, 7.962], [6.246, 4.141, 11.799], [7.592, 0.254, 5.153], [3.508, 3.92, 11.696], [3.555, 4.084, 7.907], [9.59, 1.773, 11.244], [1.994, 5.743, 10.377], [7.636, 0.723, 13.282], [1.047, 1.25, 14.187], [6.264, 4.364, 6.148], [4.955, 3.277, 12.246], [9.74, 10.278, 9.513], [8.857, 4.239, 12.27], [4.898, 4.13, 8.82], [0.822, 8.798, 12.395], [6.743, 2.852, 5.698], [3.355, 4.049, 6.281], [10.543, 2.497, 13.911], [0.94, 9.397, 7.531], [4.732, 4.597, 5.593], [8.635, 9.6, 5.68], [7.57, 8.442, 9.611], [4.871, 9.886, 21.895], [0.882, 2.046, 19.33], [9.65, 5.251, 15.921], [6.088, 10.09, 18.784], [6.447, 9.514, 16.597], [7.64, 1.139, 23.655], [2.342, 9.884, 21.689], [1.1, 2.886, 23.277], [7.639, 8.142, 23.666], [7.75, 3.027, 15.169], [7.639, 4.634, 23.661], [5.196, 4.64, 23.703], [3.944, 4.361, 16.953], [5.196, 8.134, 23.706], [4.875, 2.888, 21.89], [6.232, 7.564, 16.346], [0.957, 5.475, 18.549], [10.56, 10.425, 17.759], [3.307, 4.606, 19.978], [10.42, 2.707, 17.092], [6.345, 2.886, 23.284], [10.118, 9.885, 21.898], [4.135, 7.364, 16.367], [2.952, 2.706, 17.642], [9.483, 2.774, 18.922], [5.198, 1.138, 23.706], [7.591, 6.394, 21.706], [6.343, 9.886, 23.287], [4.656, 5.491, 15.426], [3.725, 8.206, 19.956], [0.754, 6.167, 16.579], [1.094, 6.386, 23.28], [2.691, 2.736, 19.639], [4.101, 9.905, 19.0], [2.334, 7.444, 17.409], [3.757, 8.136, 22.175], [6.339, 6.387, 23.287], [2.368, 1.572, 15.107], [1.063, 5.97, 13.186], [9.004, 8.138, 22.188], [0.314, 7.805, 15.363], [7.589, 9.888, 21.702], [9.906, 6.577, 19.413], [4.874, 6.388, 21.887], [10.452, 4.64, 23.708], [2.204, 4.874, 16.02], [2.393, 8.139, 23.653], [9.247, 4.581, 19.834], [10.12, 6.39, 21.894], [2.609, 6.542, 19.334], [7.886, 9.942, 19.553], [3.884, 1.189, 20.068], [3.76, 4.637, 22.172], [6.244, 0.976, 15.998], [0.963, 7.687, 19.858], [2.346, 2.889, 21.689], [8.989, 1.033, 19.993], [2.393, 4.633, 23.646], [1.396, 1.319, 17.06], [3.762, 1.136, 22.172], [9.008, 4.638, 22.187], [10.453, 1.138, 23.706], [10.122, 2.89, 21.894], [1.098, 9.884, 23.279], [8.838, 8.27, 20.051], [9.01, 1.137, 22.184], [2.393, 1.134, 23.643], [8.18, 9.523, 17.593], [9.853, 9.233, 16.397], [2.344, 6.393, 21.693], [10.451, 8.134, 23.71], [7.595, 2.892, 21.7], [0.327, 10.704, 15.209], [3.327, 7.737, 14.591], [2.464, 10.576, 18.225], [8.151, 6.749, 15.422], [7.847, 2.311, 17.802], [5.851, 9.399, 14.063], [4.063, 8.906, 10.396], [8.714, 2.266, 12.923], [9.689, 7.369, 17.579], [0.836, 9.931, 19.816], [5.723, 3.425, 16.649], [4.628, 0.888, 14.269], [6.124, 4.333, 14.829], [4.555, 8.122, 13.066], [0.798, 3.155, 11.455], [1.518, 7.746, 13.872], [4.218, 5.967, 18.004], [4.804, 3.181, 13.831], [2.952, 5.144, 13.919], [8.186, 9.194, 15.028], [9.673, 3.452, 15.445], [7.938, 8.7, 12.373], [10.279, 6.816, 11.717], [4.453, 9.325, 17.011]]}, "run_times": ["melt and quench of 2 cells with the learned potential PET-MAD, 64 runs (168 atoms): 3,122 to 6,261 s each on 4 vCPUs (AMD EPYC, Intel Xeon).", "r²SCAN relaxation, 127 runs (168 atoms): 114 to 1,164 s each on 16 vCPUs (AMD EPYC, Intel Xeon).", "HSE06 single point, 4 runs (168 atoms): 612 to 856 s each on 16 vCPUs (AMD EPYC, Intel Xeon)."]}